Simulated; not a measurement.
{"formula": "LaCo2Ga", "space_group": "R-3m", "property": "plasma frequency and Fermi velocity", "method": {"name": "r²SCAN", "program": "The DFT code and BoltzTraP2 26.3.1", "known_error": "In our tests on 28 metals, its plasma frequencies missed the measured ones by 13% in the median and were mostly too high, most of all in the magnets Fe and FeSn, at 1.7 and 2.6 times the measured."}, "notes": ["BoltzTraP2 interpolated the bands from 438 irreducible k-points. The sums over the Fermi surface are at 300 K, without spin–orbit coupling. The plasma frequency is Drude's, unscreened. All electrons are taken to have one mean free path λ, which isn't calculated. Correlations that make electrons heavier are left out.", "These are the figures of the magnetic order that is given, and can change much with that order.", "The remaining notes are on the crystal's structure and ground state.", "r²SCAN puts the magnetic metals Cr, Fe and Co too low in energy beside many of their compounds, so one that has been made can seem unstable, most of all where that element is among its competing phases.", "r²SCAN can give a metal moments that are too large, or that the real one lacks, and can choose the wrong order."], "structure": {"cell": {"a": 4.194, "c": 15.423}, "sites": [["La", "3a", 0, 0, 0], ["Co", "6c", 0, 0, 0.178], ["Ga", "3b", 0, 0, 0.5]], "relaxed_in": "r²SCAN", "starting_structure": "a calculated one from the Alexandria database"}, "values": {"plasma_frequency_eV": 3.37, "rms_fermi_velocity_1e5_m_per_s": 4.48, "resistivity_times_mean_free_path_1e-16_ohm_m2": 21.0, "lowest_plasma_frequency_eV": 2.74, "highest_plasma_frequency_eV": 3.64, "resistivity_times_mean_free_path_along_best_axis_1e-16_ohm_m2": 18.9, "resistivity_times_mean_free_path_along_worst_axis_1e-16_ohm_m2": 27.0}, "ground_state": {"method": "r²SCAN", "program": "dft", "energy_above_hull_meV_per_atom": 99, "magnetic_order": "antiferromagnetic"}, "notes_on_the_results": {"notes": ["The plasma frequency is 3.64 eV in the ab plane and 2.74 along c, with a root mean square of 3.37. On their own k-mesh, these sums have 0.42 states per eV and atom at the Fermi level.", "The resistivity times λ is 18.9 × 10⁻¹⁶ Ω m² in the ab plane and 27.0 along c, with a harmonic mean of 21.0.", "The remaining notes are on the crystal's structure and ground state.", "Another structure of this formula, one from Alexandria in space group Pmma, lies 46 meV per atom below the crystal."]}, "run_times": {"this_property": ["r²SCAN single point with band energies, 5 runs (8 atoms, 1,728 k-points, spin-polarised): from 20 s (bands at 169 k-points) to 35 s (bands at 438 k-points) on 16 vCPUs, summing to 2.2 min.", "BoltzTraP2, band interpolation and Boltzmann transport, 3 runs (8 atoms, 10 bands): from 5 s (66 irreducible k-points) to 8 s (438 irreducible k-points) on 4 vCPUs (AMD EPYC), summing to 21 s.", "Together these used 37 vCPU-minutes."]}}